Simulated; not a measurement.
{"conductor": "W (bcc)", "boundary": "Σ17 (530)[001] symmetric tilt boundary", "disorientation_deg": 28.1, "guest": "N", "series": ["The resistance that guests add to the Σ17 (530)[001] symmetric tilt boundary of W (bcc)", "The resistance that N adds to conductors' grain boundaries"], "method": "Landauer transmission at zero bias between two semi-infinite perfect crystals, from plane-wave PAW DFT in our DFT code, in r²SCAN, PBEsol, LAK (the meta-GGA of Lebeda, Aschebrock and Kümmel) and PBEsol+SOC (with spin–orbit coupling), all on one structure. The junction's potential comes from a slab of 93 atoms, with about 15 Å or more of each crystal, k-points that span 38 Å or more, a Gaussian smearing of 0.1 eV and no search for lower electronic states. Each crystal's potential comes from a bulk run of its own. The plane waves fade out smoothly around 510 eV in r²SCAN, 480 eV in PBEsol, 570 eV in LAK and 480 eV in PBEsol+SOC. The conductance per area, G, is averaged over the electrons' energies at 300 K, with the atoms at rest, and is summed over 1,515 inequivalent k-points in r²SCAN, which the program refined. With G₁ and G₂ the perfect crystals' ballistic conductances, the specific resistance is 1/G − (1/G₁ + 1/G₂)/2, a formula that takes the arriving electrons' directions to be randomised. 1 fΩ m² is 10⁻¹⁵ Ω m². Those sizes and methods are of the cell with 3.42 guests per nm². The clean boundary has the same cutoffs, in its own repeat.", "structure_found_by": "The clean boundary is flat, ordered and at 0 K. 1,990 trials on interatomic potentials, ranked by the learned potential PET-MAD, proposed its forms. r²SCAN relaxed the best in a periodic bicrystal, whose boundaries are about 13 Å apart, and this is the lowest that ended soundly, or the simplest that ties with it. It was then set between two perfect crystals at r²SCAN's lattice, which were held at the offset of that bicrystal's grains, and r²SCAN relaxed the 20 Å between them again, in a slab with about 7 Å or more of each. At 1.14 guests per nm², a learned potential proposed the guest's sites, r²SCAN relaxed 8 of them, and the lowest sound one was taken. Each denser cell starts from that site in a smaller repeat, with no new search, so it needn't be the lowest form at its coverage, and whether it would form wasn't calculated. Every cell was relaxed as a bicrystal with guests at one of its two boundaries, whose grains could part and slide, and then between perfect crystals as the clean one was. The guests are an ordered array, and not a random one. The dilute guest had no moment over 0.1 μB, so no cell has spin.", "tests": "On 15 ordered grain boundaries in 11 conductors, 25 Å of each crystal in the slab changed the resistance by at most 0.5%. Relaxing a region about 10 Å thicker around each of those boundaries changed its resistance by at most 2%. As a second code, SIESTA with TBtrans repeated 200 of our smaller ordered boundaries in PBEsol, on the same structures and by the same formula. Of those, 95 had a guest, and 183 were drawn at random. It gave no result on 2 more. Our DFT code's whole resistance differed from SIESTA's by a median 1.3%, and by at most 20%. In seven null tests, in which the guest was the host's own atom in a shaken supercell, the resistance came within 1.5% of the clean boundary's, and our margin for a real change is twice that. Without the refined run, what the guests add in the main method moved by a median 0.2% of the clean boundary's resistance, and by at most 3%, in 51 cells of 19 cases. A null test at copper's coherent twin was then 3.6% off, so without that run the margin is 7% at a boundary that reflects under a tenth.", "lab_check": "We found no usable measurement of what a known amount of an impurity adds to a boundary's resistance. On elemental metals' clean boundaries this method missed its lab check, as in earlier studies, since real polycrystals resisted up to several times as much.", "the_dilute_site": {"about": "In r²SCAN, PBEsol and RPBE, on r²SCAN's structures, scaled to each method's lattice, at a fixed length and at 0 K. A negative energy favours the boundary over the guest's lowest site in the bulk. In 20 tests, twice the area moved such an energy by about 0.04 eV on average (3 to 6% of the mean size), and by 0.2 eV at most. The lab check above isn't of these energies.", "sort": "an added atom", "distance_from_the_boundary's_plane_A": 1.61, "segregation_energy_eV": {"r²SCAN": -2.59, "PBEsol": -2.49, "RPBE": -2.37}}, "by_coverage": [{"guests_per_nm2": 1.14, "guests'_spacing_along_their_rows_and_between_those_A": [9.5, 9.2], "doubts": ["Some of these results are doubtful; see the notes after them."], "results": {"r²SCAN": {"specific_resistance_fOhm_m2": 1.56, "conductance_per_fOhm_m2": 0.3641, "perfect_crystal's_ballistic_conductance_per_fOhm_m2": 0.84, "percent_of_channels_reflected": 56.7, "program's_estimate_of_the_k_sum's_error_in_the_conductance_percent": 0.8}, "PBEsol": {"specific_resistance_fOhm_m2": 1.39, "conductance_per_fOhm_m2": 0.4038, "perfect_crystal's_ballistic_conductance_per_fOhm_m2": 0.922, "percent_of_channels_reflected": 56.2, "program's_estimate_of_the_k_sum's_error_in_the_conductance_percent": 0.8}, "LAK": {"specific_resistance_fOhm_m2": 1.82, "conductance_per_fOhm_m2": 0.3148, "perfect_crystal's_ballistic_conductance_per_fOhm_m2": 0.735, "percent_of_channels_reflected": 57.2, "program's_estimate_of_the_k_sum's_error_in_the_conductance_percent": 0.8}, "PBEsol+SOC": {"specific_resistance_fOhm_m2": 1.62, "conductance_per_fOhm_m2": 0.3442, "perfect_crystal's_ballistic_conductance_per_fOhm_m2": 0.78, "percent_of_channels_reflected": 55.9, "program's_estimate_of_the_k_sum's_error_in_the_conductance_percent": 0.8}}, "clean_boundary's_specific_resistance_fOhm_m2": {"r²SCAN": 1.55, "PBEsol": 1.4, "LAK": 1.77, "PBEsol+SOC": 1.62}, "added_resistance_fOhm_m2": {"r²SCAN": 0.01, "PBEsol": -0.01, "LAK": 0.05, "PBEsol+SOC": 0.0}, "added_as_percent_of_the_clean": {"r²SCAN": 1, "PBEsol": 0, "LAK": 3, "PBEsol+SOC": 0}, "agreement": "The change is within our margin of 3% in every method.", "in_r²SCAN": {"guest's_neighbours_within_1.25_times_its_shortest_bonds_A": {"W": [2.03, 2.07, 2.11, 2.12, 2.25, 2.34]}, "widening_over_the_clean_boundary_A": 0.04, "grains'_slide_from_the_start_A": 0.02, "largest_change_in_a_distance_under_3.5_A_from_the_start_A": 0.03, "guest's_Bader_charge_e": -1.62}, "notes_on_the_results": {"doubts": ["In r²SCAN and PBEsol and LAK and PBEsol+SOC this cell or the clean one lacks the second, refined self-consistent run, so their difference is less sure.", "In the transmission's longer slab r²SCAN leaves a force of 0.13 eV/Å on a relaxed atom."]}}, {"guests_per_nm2": 3.42, "guests'_spacing_along_their_rows_and_between_those_A": [3.2, 9.2], "doubts": ["Some of these results are doubtful; see the notes after them."], "results": {"r²SCAN": {"specific_resistance_fOhm_m2": 1.52, "conductance_per_fOhm_m2": 0.3686, "perfect_crystal's_ballistic_conductance_per_fOhm_m2": 0.841, "percent_of_channels_reflected": 56.2, "program's_estimate_of_the_k_sum's_error_in_the_conductance_percent": 0.7}, "PBEsol": {"specific_resistance_fOhm_m2": 1.41, "conductance_per_fOhm_m2": 0.4006, "perfect_crystal's_ballistic_conductance_per_fOhm_m2": 0.922, "percent_of_channels_reflected": 56.5, "program's_estimate_of_the_k_sum's_error_in_the_conductance_percent": 0.7}, "LAK": {"specific_resistance_fOhm_m2": 1.67, "conductance_per_fOhm_m2": 0.3294, "perfect_crystal's_ballistic_conductance_per_fOhm_m2": 0.733, "percent_of_channels_reflected": 55.1, "program's_estimate_of_the_k_sum's_error_in_the_conductance_percent": 0.8}, "PBEsol+SOC": {"specific_resistance_fOhm_m2": 1.65, "conductance_per_fOhm_m2": 0.3411, "perfect_crystal's_ballistic_conductance_per_fOhm_m2": 0.782, "percent_of_channels_reflected": 56.4, "program's_estimate_of_the_k_sum's_error_in_the_conductance_percent": 0.8}}, "clean_boundary's_specific_resistance_fOhm_m2": {"r²SCAN": 1.55, "PBEsol": 1.4, "LAK": 1.77, "PBEsol+SOC": 1.62}, "added_resistance_fOhm_m2": {"r²SCAN": -0.02, "PBEsol": 0.01, "LAK": -0.1, "PBEsol+SOC": 0.03}, "added_as_percent_of_the_clean": {"r²SCAN": -1, "PBEsol": 1, "LAK": -6, "PBEsol+SOC": 2}, "agreement": "The change is within our margin of 3% in some of the methods.", "in_r²SCAN": {"guest's_neighbours_within_1.25_times_its_shortest_bonds_A": {"W": [2.01, 2.09, 2.09, 2.14, 2.18]}, "widening_over_the_clean_boundary_A": 0.16, "grains'_slide_from_the_start_A": 0.05, "largest_change_in_a_distance_under_3.5_A_from_the_start_A": 0.68, "guest's_Bader_charge_e": -1.61}, "notes_on_the_results": {"doubts": ["From its start at the searched site the grains slid by 0.1 Å, and neighbours' distances changed by up to 0.7 Å. So the boundary has changed its form, and the added resistance includes that.", "The methods differ by more than twofold on what the guest adds, so its size is unsettled.", "In r²SCAN and PBEsol and LAK and PBEsol+SOC this cell or the clean one lacks the second, refined self-consistent run, so their difference is less sure.", "In the transmission's longer slab r²SCAN leaves a force of 0.12 eV/Å on a relaxed atom."]}}], "the_boundary": {"about": "In r²SCAN, for the clean boundary in the periodic bicrystal. A bond joins atoms within 3.83 Å. An atom is disturbed if its neighbours lie, as a root mean square, over a tenth of the shortest bond from their places in either grain.", "lattice_constants_A": [3.169, 3.169, 3.169], "energy_J_m2": 2.791, "excess_volume_A3_per_A2": 0.29, "repeat's_area_A2": 29.3, "the_boundary's_plane_is": "a glide plane", "disturbed_atoms_per_nm2": 34.2, "net_bonds_missing_per_nm2": 6.8, "shortest_distances_A": {"bicrystal": {"W–W": 2.49}, "bulk": {"W–W": 2.74}}}, "structure_at_3.42_guests_per_nm2": {"guest's_place_among_the_atoms_between_counted_from_0": 16, "repeat_in_the_plane_A": [[3.169, 0.0, 0.0], [-1.5845, 9.2391, 0.0]], "lower_crystal": {"fills_the_heights_below_A": 3.414, "vectors_A": [[3.169, 0.0, 0.0], [1.5845, 9.2391, 0.0], [1.5845, 2.1739, 0.5435]], "atoms_A": [["W", -1.194, 8.378, 6.946]]}, "atoms_between_A": [["W", 0.385, 4.57, 3.682], ["W", 1.976, 6.745, 4.225], ["W", 0.392, 8.918, 4.773], ["W", 0.392, 1.857, 5.319], ["W", 1.978, 4.021, 5.868], ["W", 0.387, 6.194, 6.386], ["W", -1.188, 8.368, 6.942], ["W", 1.979, 1.304, 7.484], ["W", 0.369, 3.463, 8.068], ["W", 1.957, 5.66, 8.548], ["W", 0.418, 7.813, 9.106], ["W", 0.436, 0.729, 9.633], ["W", 2.049, 2.848, 10.266], ["W", 0.294, 5.219, 10.641], ["W", -1.114, 7.273, 11.425], ["W", 2.139, 0.193, 11.741], ["N", 0.009, 3.556, 11.874], ["W", 1.564, 4.656, 12.853], ["W", -0.242, 2.204, 13.339], ["W", -0.567, 9.202, 14.0], ["W", 1.083, 7.036, 14.324], ["W", -0.317, 4.901, 15.091], ["W", 1.249, 2.722, 15.519], ["W", 2.741, 0.539, 16.104], ["W", -0.422, 7.592, 16.623], ["W", 1.197, 5.443, 17.194], ["W", -0.387, 3.249, 17.732], ["W", 1.186, 1.084, 18.265], ["W", 1.188, 8.148, 18.797], ["W", -0.392, 5.978, 19.36], ["W", 1.194, 3.801, 19.897], ["W", 2.774, 1.624, 20.44], ["W", -0.398, 8.694, 20.98], ["W", 1.189, 6.524, 21.528], ["W", -0.394, 4.347, 22.072], ["W", 1.191, 2.175, 22.615], ["W", 2.775, 0.002, 23.161]], "upper_crystal": {"fills_the_heights_above_A": 23.429, "vectors_A": [[-3.169, 0.0, 0.0], [-1.5845, -9.2391, 0.0], [-1.5845, -2.1739, 0.5435]], "atoms_A": [["W", 1.19, 3.808, 19.897]]}}, "run_times": ["r²SCAN relaxation between two leads, in our DFT code (62 atoms): 14 s on one H200.", "r²SCAN relaxation of a bicrystal and its third vector, in our DFT code, 2 runs (144 to 145 atoms): 122 to 461 s each on 32 vCPUs (AMD EPYC 9755).", "r²SCAN relaxation between two leads, in our DFT code, 2 runs (63 to 187 atoms): 168 to 803 s each on 32 vCPUs (AMD EPYC 9755).", "r²SCAN transmission in our DFT code, 3 runs (92 to 277 atoms): 130 to 523 s each on one H100.", "PBEsol transmission in our DFT code, 3 runs (92 to 277 atoms): 190 to 544 s each on one H100.", "LAK transmission in our DFT code, 3 runs (92 to 277 atoms): 182 to 558 s each on one H100.", "transmission in our DFT code, with no result as it ran out of memory: 151 s on one H100.", "PBEsol+SOC transmission in our DFT code, in which at least one calculation stopped for want of memory: 4 s on 32 vCPUs (AMD EPYC).", "PBEsol+SOC transmission in our DFT code, 3 runs (92 to 277 atoms): 692 to 8,346 s each on one H100.", "r²SCAN relaxation of a bicrystal and its third vector, in our DFT code, 2 runs (48 to 49 atoms): 97 to 461 s each on 16 vCPUs (Intel Xeon)."]}